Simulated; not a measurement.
{"formula": "Nb2Co3Rh3", "space_group": "Pmmm", "property": "plasma frequency and Fermi velocity", "method": {"name": "r²SCAN", "program": "The DFT code and BoltzTraP2 26.3.1", "known_error": "In our tests on 28 metals, its plasma frequencies missed the measured ones by 13% in the median and were mostly too high, most of all in the magnets Fe and FeSn, at 1.7 and 2.6 times the measured."}, "notes": ["BoltzTraP2 interpolated the bands from 810 irreducible k-points. The sums over the Fermi surface are at 300 K, without spin–orbit coupling. The plasma frequency is Drude's, unscreened. All electrons are taken to have one mean free path λ, which isn't calculated. Correlations that make electrons heavier are left out.", "These are the figures of the magnetic order that is given, and can change much with that order.", "The remaining notes are on the crystal's structure and ground state.", "r²SCAN puts the magnetic metals Cr, Fe and Co too low in energy beside many of their compounds, so one that has been made can seem unstable, most of all where that element is among its competing phases.", "r²SCAN can give a metal moments that are too large, or that the real one lacks, and can choose the wrong order."], "structure": {"cell": {"a": 3.716, "b": 3.772, "c": 7.681}, "sites": [["Nb", "2q", 0, 0, 0.2436], ["Co", "1b", 0.5, 0, 0], ["Co", "1e", 0, 0.5, 0], ["Co", "1g", 0, 0.5, 0.5], ["Rh", "1d", 0.5, 0, 0.5], ["Rh", "2t", 0.5, 0.5, 0.2421]], "relaxed_in": "r²SCAN", "starting_structure": "a calculated one from the Alexandria database"}, "values": {"plasma_frequency_eV": 4.13, "rms_fermi_velocity_1e5_m_per_s": 4.05, "resistivity_times_mean_free_path_1e-16_ohm_m2": 13.1, "lowest_plasma_frequency_eV": 3.44, "highest_plasma_frequency_eV": 4.44, "resistivity_times_mean_free_path_along_best_axis_1e-16_ohm_m2": 11.1, "resistivity_times_mean_free_path_along_worst_axis_1e-16_ohm_m2": 19.0, "spin_polarisation_of_current_percent": -30}, "ground_state": {"method": "r²SCAN", "program": "dft", "energy_above_hull_meV_per_atom": 28, "magnetic_order": "ferromagnetic"}, "notes_on_the_results": {"notes": ["The plasma frequency is 4.44 eV along a, 4.43 along b and 3.44 along c, with a root mean square of 4.13.", "The resistivity times λ is 11.1 × 10⁻¹⁶ Ω m² along a, 11.6 along b and 19.0 along c, with a harmonic mean of 13.1.", "The mean plasma frequency is 2.44 eV for the majority spin and 3.33 eV for the minority spin, which add in squares. In these sums the two spins have 0.07 and 0.46 states per eV and atom, with root-mean-square velocities of 6.60 and 3.51 × 10⁵ m/s. With one relaxation time, the current's spin polarisation is 30%, in favour of the minority spin."]}, "run_times": {"this_property": ["r²SCAN single point with band energies, 6 runs (8 atoms, 800 k-points, spin-polarised): from 21 s (bands at 125 k-points) to 34 s (bands at 320 k-points) on 16 vCPUs (AMD EPYC), summing to 2.6 min.", "BoltzTraP2, band interpolation and Boltzmann transport, 3 runs (8 atoms, 19 bands): from 8 s (125 irreducible k-points) to 15 s (810 irreducible k-points) on 4 vCPUs (AMD EPYC), summing to 32 s.", "Together these used 43 vCPU-minutes."]}}